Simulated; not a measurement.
{"formula": "Sc6Sb5Se", "space_group": "C2/m", "property": "surface energy and work function", "of": {"face": "(0 1 0)", "termination": "Sc2Sb2, with Sc2SbSe at 2.04 Å beneath it as cut"}, "method": {"name": "r²SCAN on a slab", "program": "dft", "known_error": "In our r²SCAN tests, work functions were 0.2 eV too low on average and up to 0.7 (37 faces of 16 crystals), and five elements' mean surface energies within 21% of measurement; compounds' are untested."}, "notes": ["The surface stress is rough: in our test on one face of a metal, it went from 0.8 to 1.9 N/m with the mesh and the thickness.", "The cut breaks 16.7 Sc–Sb (2.91 to 2.94 Å) bonds per nm², for the two new faces together.", "The slab is bare and stoichiometric. A learned potential (PET-OMat) chose its cut and starting positions, from which r²SCAN relaxed it. A reconstruction may have been missed, and no other thickness was tried.", "The values leave out spin–orbit coupling."], "structure": {"cell": {"a": 7.132, "b": 12.329, "c": 7.123, "beta": 109.55}, "sites": [["Sc", "4i", 0.2562, 0, 0.7501], ["Sc", "8j", 0.2451, 0.3364, 0.7453], ["Sb", "2a", 0, 0, 0], ["Sb", "4g", 0, 0.3306, 0], ["Sb", "4h", 0, 0.166, 0.5], ["Se", "2d", 0, 0.5, 0.5]], "relaxed_in": "r²SCAN", "starting_structure": "a calculated one from the Alexandria database", "slab": {"atoms": 24, "thickness_A": 12.3, "surface_cell": {"a": 7.12, "b": 7.13, "gamma": 70.5}}}, "values": {"surface_energy_J_per_m2": 1.12, "work_function_eV": 4.2, "tensile_surface_stress_averaged_over_directions_N_per_m": 1.4, "outer_atoms_move_out_from_slab_middle_A": {"Sc": -0.28, "Sb": 0.19}}, "ground_state": {"method": "r²SCAN", "program": "dft", "energy_above_hull_meV_per_atom": 3, "magnetic_order": "none"}, "run_times": {"this_property": ["The learned potential PET-OMat, first guess at the structure, which DFT may not use (12 atoms): 8 s on 4 vCPUs (AMD EPYC).", "The learned potential PET-OMat, screening and relaxations of candidate slabs, 3 runs (at most 112 atoms): from 34 s (1 face) to 3.2 min (17 faces) on 16 vCPUs (AMD EPYC), summing to 4.5 min.", "r²SCAN relaxation in a fixed cell (48 atoms, 15 k-points, cell with vacuum, 4 steps): 5 s on one H100 GPU.", "r²SCAN relaxation in a fixed cell, 2 runs (cell with vacuum): 55 s (48 atoms, 16 k-points, 5 steps) and 82 s (24 atoms, 36 k-points, 6 steps) on 16 vCPUs.", "r²SCAN single point, 3 runs: from 1.7 min (12 atoms, 805 k-points) to 4.5 min (12 atoms, 690 k-points) on 4 vCPUs, summing to 8.3 min.", "r²SCAN single point, 3 runs: from 37 s (12 atoms, 704 k-points) to 2.2 min (48 atoms, 30 k-points, cell with vacuum) on 16 vCPUs, summing to 3.5 min.", "Together these used 3.3 vCPU-hours and 5 s of an H100.", "These runs were for 3 cuts of its faces together."]}}